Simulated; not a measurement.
{"formula": "Ca3Ni7C2", "space_group": "R-3m", "property": "relaxed structure and formation energy", "method": {"name": "r²SCAN", "program": "dft", "known_error": "On alloys and other crystals with few anions or none in our tests, it missed measured formation enthalpies by 0.05 eV per atom and volumes by 1.5% on average. Its competing phases and elements may have used any of our builds. Put on one zero, their energies agreed within 0.13 meV per atom in nine of ten, but about one magnetic run in fifty ended in another state."}, "notes": ["A learned potential took the relaxation's first steps, and DFT finished it. No distortion of lower symmetry was looked for, except any that an order of spins or orbitals brings, so the crystal may be unstable against one.", "The hull is built from a list of measured and predicted phases of these elements, in the same method. Most of those were relaxed by a learned potential and then loosely by DFT, which in a few left the potential's cell as it was.", "In our tests the cohesive energies of 22 transition metals missed by 0.4 eV per atom on average, and a compound carries its elements' errors in proportion.", "The states at the Fermi level are averaged over about 0.1 eV.", "A label such as Ca1 counts that element's sites, in the structure's order.", "The formation energy is relative to fcc Ca, ferromagnetic fcc Ni and graphite.", "Our list of phases has no other structure of this formula, so none was compared."], "values": {"formation_energy_eV_per_atom": -0.144, "energy_above_hull_meV_per_atom": 23, "cohesive_energy_eV_per_atom": 4.65, "band_gap_eV": 0.0, "states_at_fermi_level_per_eV_per_atom": 0.31, "unenhanced_sommerfeld_coefficient_mJ_per_K2_per_mol_of_atoms": 0.73, "density_g_per_cm3": 5.89, "volume_Å3_per_atom": 13.03, "magnetic_order": "none", "dimensions_of_bonding": 3, "is_polar": false, "nearest_neighbours_Å": {"Ni–C": 1.93, "Ni–Ni": 2.51, "Ca–Ni": 2.85}, "neighbours": {"Ca1": "12 Ni at 2.85 Å, 6 C at 2.95 Å and 2 Ca at 3.02 Å", "Ca2": "12 Ni (3 at 2.98, 3 at 3.02 and 6 at 3.10 Å) and 4 Ca (1 at 3.02 and 3 at 3.07 Å)", "Ni1": "6 Ni at 2.62 Å and 6 Ca at 2.98 Å [icosahedron]", "Ni2": "2 C at 1.93 and 1.96 Å (99° apart), 6 Ni at 2.51 to 2.62 Å and 5 Ca (2 at 2.85, 1 at 3.02 and 2 at 3.10 Å)", "C": "6 Ni (3 at 1.93 and 3 at 1.96 Å) and 3 Ca at 2.95 Å"}, "lowest_mixture_of_other_formulas": [{"formula": "CaNi3", "space_group": "R-3m", "share_of_atoms": 0.667, "formation_energy_eV_per_atom": -0.115, "structure_is_from": "the Materials Project"}, {"formula": "CaNiC2", "space_group": "Cc", "share_of_atoms": 0.333, "formation_energy_eV_per_atom": -0.273, "structure_is_from": "our own calculations"}], "energy_above_that_mixture_meV_per_atom": 23}, "structure": {"cell": {"a": 5.116, "c": 20.705}, "sites": [["Ca", "3a", 0, 0, 0], ["Ca", "6c", 0, 0, 0.146], ["Ni", "3b", 0, 0, 0.5], ["Ni", "18h", 0.1637, 0.8363, 0.3943], ["C", "6c", 0, 0, 0.3307]], "relaxed_in": "r²SCAN", "before_relaxation": {"source": "a calculated one, made by putting other elements into a structure from the Materials Project or the Crystallography Open Database and relaxing it with the learned potential PET-OMat", "space_group": "R-3m", "cell": {"a": 5.142, "c": 20.831}, "sites": [["Ca", "3a", 0, 0, 0], ["Ca", "6c", 0, 0, 0.146], ["Ni", "3b", 0, 0, 0.5], ["Ni", "18h", 0.1638, 0.8362, 0.3945], ["C", "6c", 0, 0, 0.3303]]}}, "notes_on_the_results": {"notes": ["Through its 6 C, Ca1 shares edges with 6 Ca. That count leaves out Ni.", "No lower state came from starting with parallel or opposed spins."]}, "run_times": {"relaxation_and_ground_state": ["The learned potential PET-OMat, first guess at the structure, which DFT may not use (12 atoms): 7 s on 4 vCPUs (Intel Xeon).", "r²SCAN single point, 10 runs: from 5 s (12 atoms, 196 k-points, light settings) to 89 s (24 atoms, 128 k-points, spin-polarised, light settings) on 4 vCPUs, summing to 4.5 min.", "r²SCAN relaxation (12 atoms, 256 k-points, 5 steps): 12 s on 4 vCPUs (AMD EPYC 9R45).", "r²SCAN single point with band energies (12 atoms, 320 k-points, bands at 165 k-points): 56 s on 4 vCPUs (Intel Xeon Platinum 8375C).", "Together these used 23 vCPU-minutes."]}}